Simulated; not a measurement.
{"formula": "FrTaSiS5", "space_group": "P-1", "property": "spin–orbit splittings at the band edges", "method": {"name": "r²SCAN with spin–orbit coupling", "program": "dft", "known_error": "In our tests on 11 semiconductors with no atom heavier than tellurium, r²SCAN's split-off energies were typically 5% under the measured ones (in Carrier and Wei, arXiv:cond-mat/0403409), while its gaps are usually too narrow, and its spin splittings have had only one test against measurement (Sakano et al., arXiv:1205.3005)."}, "notes": ["The bands, and so the gap, were made self-consistent with spin–orbit coupling, with no atom moved.", "The crystal has an inversion, which with time reversal keeps every level twofold, so no band's spins are split.", "The remaining notes are on the crystal's structure and ground state.", "Nearly all the compounds of Fr from which the hull is built are copies of like elements' compounds, so a missing competing phase is likelier than usual.", "The gap in r²SCAN+rVV10 is typically 20 to 30% too narrow, by our tests."], "structure": {"cell": {"a": 6.997, "b": 7.268, "c": 9.353, "alpha": 67.84, "beta": 90.06, "gamma": 72.96}, "sites": [["Fr", "2i", 0.1059, 0.1687, 0.179], ["Ta", "2i", 0.2615, 0.4678, 0.505], ["Si", "2i", 0.4786, 0.5686, 0.1254], ["S", "2i", 0.0714, 0.2442, 0.5326], ["S", "2i", 0.2005, 0.6411, 0.2113], ["S", "2i", 0.2946, 0.3445, 0.7938], ["S", "2i", 0.4211, 0.7388, 0.5095], ["S", "2i", 0.4218, 0.7416, 0.875]], "relaxed_in": "r²SCAN+rVV10", "starting_structure": "a guess, made by putting other elements into another crystal's structure, with its cell estimated from like compounds, by learned potentials and a fit to DFT's volumes"}, "values": {"r²SCAN_gap_without_the_coupling_eV": 1.19, "r²SCAN_gap_with_the_coupling_eV": 1.17, "valence_top_at": "Γ", "conduction_bottom_at": "Γ", "valence_spin_splitting_meV": 0, "valence_spin_splitting_coefficient_α_eV_Å": 0, "conduction_spin_splitting_meV": 0, "conduction_spin_splitting_coefficient_α_eV_Å": 0}, "ground_state": {"method": "r²SCAN+rVV10", "program": "dft", "energy_above_hull_meV_per_atom": 0, "magnetic_order": "none"}, "notes_on_the_results": {"notes": ["Without the coupling, neither edge is a threefold level that lies clear of the other bands, so no split-off energy is given."]}, "run_times": {"this_property": ["r²SCAN single point (16 atoms, 24 k-points): 42 s on 4 vCPUs (Intel Xeon).", "r²SCAN single point (16 atoms, 100 k-points): 24 s on 16 vCPUs (Intel Xeon).", "r²SCAN single point with band energies (16 atoms, 24 k-points, bands at 104 k-points): 27 s on 16 vCPUs (Intel Xeon).", "r²SCAN single point with band energies (16 atoms, 24 k-points, bands at 7 k-points): 33 s on 4 vCPUs (Intel Xeon).", "r²SCAN+SOC single point with band energies (16 atoms, 24 k-points, with a search for the band edges over many further k-points): 13 min on 16 vCPUs (Intel Xeon).", "Together these used 3.8 vCPU-hours."]}}